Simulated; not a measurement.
{"title": "The residual resistivity of Ru (hcp) with Zn on sites of Ru, 12.0 for each 100 of all its sites", "composition, at.%": {"Ru": 88.0, "Zn": 12.0}, "the perfect crystal": "Ru (hcp), P6_3/mmc (194)", "series": ["The residual resistivity of Ru (hcp) with Zn on sites of Ru", "The residual resistivity of Ru (hcp) with defects, about 12 for each 100 of all the crystal's sites", "The residual resistivity of metals with Zn on sites of the host, about 12 for each 100 of all the crystal's sites"], "method": "The Kubo–Greenwood formula, summed by our own script on the levels and velocities of plane-wave PAW DFT in VASP 6.6.1, in r²SCAN, PBEsol and LDA, all on structures that PBEsol relaxed at 400 eV on 2×2×2 k-points. Each method has one self-consistent run on each cell, on 8 other inequivalent k-points, at 400 eV, with a Gaussian smearing of 0.1 eV and the PBE PAW datasets Zn and Ru. The runs have no spin, and no moments were tried. A periodic cell conducts perfectly by itself, so each one's conductivity, as a mean over directions, was summed with an added scattering rate η of 0.1 to 0.5 eV (a Lorentzian's half width), and fitted to 1/(ρ + aη) + cη. The result is the cells' mean ρ, and the extrapolation is our own. The atoms are at rest, so it leaves out phonons, as well as grain boundaries, surfaces, spin–orbit coupling and localisation beyond the cell.", "structures found by": "Three supercells of different shapes each had 192 Ru sites. In each, 23 random Ru atoms were replaced by Zn. Each cell was shaken and relaxed on the learned potential PET-MAD, and PBEsol then relaxed its atoms and its cell. The disorder is frozen in, and wasn't annealed. We didn't calculate whether the crystal would hold so much, or would hold it in this form, so a real film may instead have other defects, clusters or a second phase.", "our tests": "We compared about 680 of our results with about 3 defects for each 100 sites, in PBEsol, with the dilute limit by another method and program, which they needn't match exactly. In hosts with ample carriers, about 530 defects with no spin gave a median of 0.99 times that limit, with four fifths between 0.78 and 1.22 times, and all between 0.3 and 2.5. Another 70 weak scatterers, whose limit is under 5 µΩ·cm, gave 0.8 to 2.3 times, and 34 that were run with spin 0.2 to 1.9. In semimetals and other hosts with few carriers, 46 gave 0.1 to 3.3 times. That leaves out the cases that we call unresolved and ten whose guests lay in another place, and no larger amount was compared. The functionals share these errors, so their spread is no bound on them.", "lab check": "This method narrowly passed its lab check on crystals. r²SCAN (or PBEsol, for three with moments) was off by a factor of 1.32 on average, where our limit for passing is 1.35, against the measured residual resistivities of 21 crystals with 2 to 26% of vacancies or solutes. It gave 0.6 to 1.3 times the measured value, but 3.5 times for one nitride whose perfect crystal is unstable. It put in the right order all ten pairs that differ only in amount, and whose measured values differ by over 20%. None had interstitials or exchanged atoms, and none was of NiAl, TiN, Ru, Mo, Rh or Ir.", "results": {"r²SCAN": {"the residual resistivity, in µΩ·cm": 64.9, "the same from each cell alone, µΩ·cm": [65.8, 65.6, 63.3], "the same from η of 0.2 to 0.6 eV, µΩ·cm": 65.2, "the same for the perfect crystal, which should give zero, µΩ·cm": 0.3, "states at the Fermi level, per eV and atom": 0.81, "the perfect crystal's states there": 0.83}, "PBEsol": {"the residual resistivity, in µΩ·cm": 64.9, "the same from each cell alone, µΩ·cm": [65.9, 65.4, 63.4], "the same from η of 0.2 to 0.6 eV, µΩ·cm": 65.2, "the same for the perfect crystal, which should give zero, µΩ·cm": 0.3, "states at the Fermi level, per eV and atom": 0.85, "the perfect crystal's states there": 0.85}, "LDA": {"the residual resistivity, in µΩ·cm": 64.1, "the same from each cell alone, µΩ·cm": [65.0, 64.6, 62.6], "the same from η of 0.2 to 0.6 eV, µΩ·cm": 64.3, "the same for the perfect crystal, which should give zero, µΩ·cm": 0.3, "states at the Fermi level, per eV and atom": 0.85, "the perfect crystal's states there": 0.86}}, "the methods' range, as % of their mean": 1, "the resistivity over the number of defects for each 100 of all the sites, µΩ·cm": {"r²SCAN": 5.4, "PBEsol": 5.4, "LDA": 5.4}, "each element's rough share of the states at the Fermi level within the atoms' spheres, in r²SCAN, %": {"Ru": 98, "Zn": 2}, "the relaxed cells, in PBEsol": {"density, g/cm³": 12.1, "the perfect crystal's density, g/cm³": 12.7, "swelling over the perfect crystal with as many sites, % by volume (unsure by 0.5 points or more)": 0.2, "the largest principal strain of any cell against the perfect crystal, at equal volumes, % (unsure by up to 2 points)": 0.6, "rms move of the atoms from their sites, Å": 0.04, "shortest and typical distance from an atom of the first element to the nearest of the second, Å": {"Zn–Zn": [2.59, 2.66], "Zn–Ru": [2.59, 2.63], "Ru–Ru": [2.54, 2.6]}}, "the first cell": {"vectors, Å": [[5.353, -9.288, -8.526], [10.713, 0.005, 8.525], [-5.365, -9.298, 8.53]], "atoms, Å": [["Zn", -0.01, -12.41, 1.06], ["Zn", 4.0, -14.7, 5.32], ["Zn", 5.33, -12.39, 5.34], ["Zn", 4.02, -10.05, 1.06], ["Zn", 4.03, -10.06, 5.33], ["Zn", 4.01, -8.5, 3.21], ["Zn", 2.68, -7.74, 9.54], ["Zn", 8.0, -17.02, 5.36], ["Zn", 6.68, -8.53, -1.07], ["Zn", 5.36, -6.21, 3.15], ["Zn", 5.34, -6.18, 7.52], ["Zn", 9.36, -14.73, 5.33], ["Zn", 8.04, -12.37, 1.09], ["Zn", 6.71, -8.52, -5.36], ["Zn", 10.69, -10.84, 3.16], ["Zn", 10.7, -10.83, 7.51], ["Zn", 8.04, -7.71, -3.23], ["Zn", 6.7, -3.87, 3.2], ["Zn", 10.71, -12.43, 1.07], ["Zn", 10.72, -10.85, -1.05], ["Zn", 6.71, -0.77, 5.32], ["Zn", 12.04, -8.51, -1.04], ["Zn", 1.33, -3.87, -1.07], ["Ru", 1.34, -14.72, 1.07], ["Ru", 2.67, -15.47, 3.13], ["Ru", 1.35, -13.15, 3.24], ["Ru", 0.01, -12.4, 5.33], ["Ru", 1.32, -13.17, 7.48], ["Ru", -1.33, -10.07, 5.33], ["Ru", -0.01, -10.84, 7.46], ["Ru", -2.71, -7.75, 5.32], ["Ru", -1.35, -8.53, 7.46], ["Ru", 2.68, -17.02, 1.02], ["Ru", 4.04, -17.82, 3.16], ["Ru", 5.34, -15.46, 7.46], ["Ru", 2.69, -12.39, 1.04], ["Ru", 3.98, -13.17, 3.13], ["Ru", 2.65, -12.4, 5.36], ["Ru", 4.01, -13.19, 7.53], ["Ru", 1.35, -10.07, 1.11], ["Ru", 2.7, -10.86, 3.2], ["Ru", 1.33, -10.07, 5.34], ["Ru", 2.69, -10.83, 7.49], ["Ru", 1.33, -10.08, 9.6], ["Ru", 2.68, -10.82, 11.69], ["Ru", 0.0, -7.75, 1.05], ["Ru", 1.32, -8.53, 3.2], ["Ru", -0.01, -7.75, 5.31], ["Ru", 1.33, -8.53, 7.43], ["Ru", 0.0, -7.72, 9.58], ["Ru", 1.33, -8.49, 11.69], ["Ru", -1.35, -5.42, 5.33], ["Ru", 0.01, -6.2, 7.48], ["Ru", 4.01, -14.71, 1.07], ["Ru", 5.34, -15.5, 3.19], ["Ru", 2.68, -12.38, -3.19], ["Ru", 4.01, -13.14, -1.07], ["Ru", 6.71, -14.7, 5.33], ["Ru", 8.03, -15.46, 7.52], ["Ru", 5.34, -12.41, 1.06], ["Ru", 6.67, -13.16, 3.21], ["Ru", 6.69, -13.17, 7.51], ["Ru", 5.36, -12.38, 9.6], ["Ru", 6.67, -13.16, 11.72], ["Ru", 4.01, -10.07, -3.2], ["Ru", 5.33, -10.87, -1.11], ["Ru", 5.36, -10.85, 3.17], ["Ru", 5.38, -10.84, 7.53], ["Ru", 4.01, -10.07, 9.58], ["Ru", 5.35, -10.83, 11.71], ["Ru", 2.69, -7.73, -3.2], ["Ru", 3.96, -8.52, -1.11], ["Ru", 2.67, -7.73, 1.04], ["Ru", 2.66, -7.73, 5.38], ["Ru", 4.02, -8.52, 7.43], ["Ru", 3.95, -8.52, 11.73], ["Ru", 9.38, -17.81, 7.49], ["Ru", 1.34, -5.44, 1.09], ["Ru", 2.65, -6.18, 3.21], ["Ru", 1.32, -5.43, 5.32], ["Ru", 2.65, -6.17, 7.41], ["Ru", 6.68, -14.7, 1.08], ["Ru", 8.02, -15.49, 3.16], ["Ru", -0.02, -3.1, 1.1], ["Ru", 1.36, -3.88, 3.18], ["Ru", 5.36, -12.39, -3.21], ["Ru", 6.67, -13.17, -1.11], ["Ru", 9.37, -14.73, 9.6], ["Ru", -0.01, -15.47, 3.2], ["Ru", 8.01, -12.36, 5.31], ["Ru", 9.33, -13.18, 7.45], ["Ru", 8.02, -12.38, 9.6], ["Ru", -1.33, -13.19, 3.23], ["Ru", 6.68, -10.06, 1.09], ["Ru", 7.99, -10.83, 3.24], ["Ru", 6.72, -10.07, 5.34], ["Ru", 8.0, -10.83, 7.47], ["Ru", 6.7, -10.06, 9.62], ["Ru", 8.03, -10.83, 11.71], ["Ru", 6.66, -10.06, 13.86], ["Ru", -2.68, -10.83, 7.43], ["Ru", 5.37, -7.76, -3.21], ["Ru", 5.35, -7.75, 1.03], ["Ru", 6.69, -8.54, 3.21], ["Ru", 5.38, -7.7, 5.38], ["Ru", 6.71, -8.54, 7.46], ["Ru", 5.36, -7.73, 9.63], ["Ru", 6.69, -8.52, 11.73], ["Ru", 5.37, -7.75, 13.85], ["Ru", -4.04, -8.52, 7.48], ["Ru", 4.02, -5.42, -3.17], ["Ru", 5.35, -6.2, -1.08], ["Ru", 4.01, -5.42, 1.02], ["Ru", 4.08, -5.4, 5.31], ["Ru", 4.0, -5.41, 9.64], ["Ru", 5.36, -6.18, 11.68], ["Ru", 10.7, -15.49, 7.49], ["Ru", -2.68, -12.41, 5.3], ["Ru", 4.04, -3.88, -1.07], ["Ru", 2.68, -3.09, 1.1], ["Ru", 3.99, -3.84, 3.21], ["Ru", 2.67, -3.1, 5.34], ["Ru", 3.98, -3.85, 7.43], ["Ru", 9.36, -13.16, 3.26], ["Ru", 1.34, -0.79, 1.01], ["Ru", 2.69, -1.58, 3.21], ["Ru", 6.69, -10.05, -3.22], ["Ru", 8.02, -10.87, -1.09], ["Ru", 0.0, -17.05, 1.05], ["Ru", 10.7, -12.34, 5.34], ["Ru", 1.34, -13.19, -1.1], ["Ru", 9.38, -10.01, 1.05], ["Ru", 9.39, -10.05, 5.32], ["Ru", 9.38, -10.05, 9.64], ["Ru", -0.02, -10.85, 3.23], ["Ru", 9.34, -8.5, -1.07], ["Ru", 8.04, -7.76, 1.13], ["Ru", 9.35, -8.47, 3.22], ["Ru", 8.02, -7.75, 5.34], ["Ru", 9.37, -8.48, 7.47], ["Ru", 8.02, -7.74, 9.6], ["Ru", -1.34, -8.51, 3.2], ["Ru", 1.32, -14.69, 5.34], ["Ru", 8.05, -6.22, -1.0], ["Ru", 6.69, -5.43, 1.0], ["Ru", 8.06, -6.21, 3.22], ["Ru", 6.68, -5.47, 5.37], ["Ru", 8.04, -6.21, 7.46], ["Ru", 6.72, -5.45, 9.63], ["Ru", 8.02, -6.18, 11.73], ["Ru", 12.05, -14.72, 5.33], ["Ru", 2.66, -15.47, -1.07], ["Ru", 5.36, -3.08, 1.02], ["Ru", 5.34, -3.09, 5.32], ["Ru", 6.7, -3.87, 7.41], ["Ru", 12.06, -13.19, 3.25], ["Ru", -1.36, -10.08, 9.59], ["Ru", 5.36, -1.52, 3.17], ["Ru", 9.36, -10.06, -3.22], ["Ru", 11.99, -10.08, 5.33], ["Ru", 2.68, -10.85, -1.1], ["Ru", 10.68, -7.76, 1.11], ["Ru", 12.07, -8.49, 3.22], ["Ru", 10.71, -7.74, 5.34], ["Ru", 1.36, -8.48, -1.07], ["Ru", 9.38, -5.41, 1.08], ["Ru", 10.69, -6.19, 3.19], ["Ru", 9.37, -5.37, 5.33], ["Ru", 10.68, -6.2, 7.45], ["Ru", 9.38, -5.41, 9.59], ["Ru", 0.01, -6.2, 3.2], ["Ru", 2.65, -12.39, 9.57], ["Ru", 9.39, -3.86, 3.18], ["Ru", 8.04, -3.11, 5.36], ["Ru", 9.34, -3.86, 7.47], ["Ru", 8.05, -3.11, 9.59], ["Ru", -1.34, -3.86, 3.21], ["Ru", 8.05, -1.56, 7.5], ["Ru", 12.04, -10.07, 1.1], ["Ru", 13.39, -10.85, 3.19], ["Ru", 5.34, -17.06, 5.34], ["Ru", 13.38, -7.74, 1.1], ["Ru", 3.99, -8.53, -5.33], ["Ru", 6.69, -14.72, 9.6], ["Ru", 13.4, -6.2, 3.19], ["Ru", 12.04, -5.41, 5.28], ["Ru", 2.69, -6.21, -1.07], ["Ru", 10.7, -3.07, 5.28], ["Ru", 4.03, -10.09, 13.87], ["Ru", 10.7, -1.53, 7.46], ["Ru", 14.74, -10.05, 1.08], ["Ru", 5.32, -10.86, -5.32]]}, "run_times": ["relaxations with the learned potential PET-MAD, and not DFT, 4 runs (192 atoms): 26 to 36 s each on 4 vCPUs (AMD EPYC).", "PBEsol relaxation, in VASP, 4 runs (192 atoms): 1,174 to 2,943 s each on 32 vCPUs (AMD EPYC).", "r²SCAN single point with optical matrix elements, in VASP, 6 runs (192 atoms): 1,785 to 5,824 s each on 32 vCPUs (AMD EPYC, Intel Xeon).", "PBEsol single point with optical matrix elements, in VASP, 6 runs (192 atoms): 1,512 to 3,628 s each on 32 vCPUs (AMD EPYC, Intel Xeon).", "LDA single point with optical matrix elements, in VASP, 6 runs (192 atoms): 1,938 to 4,560 s each on 32 vCPUs (AMD EPYC, Intel Xeon)."]}